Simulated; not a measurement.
{"formula": "Ba3SrO4", "space_group": "Cmmm", "property": "point defect", "of": {"defect": "interstitial H"}, "method": {"name": "HSE06 supercell at one k-point, with the atoms held where r²SCAN left them after a search in PBEsol, and corrected for its size", "program": "VASP 6.6.1, with our DFT code for the band gap and the permittivities, and pydefect 0.10.1 for the correction", "known_error": "Hydrogen's levels were 0.09 eV from measured ones on average in eight semiconductors, though in wide gaps it came out deep where a shallow state is also seen."}, "notes": ["Charges from +1 to −1 were calculated, in a supercell of 48 atoms whose images lie 10.2 Å apart. There, at one mean-value k-point, away from Γ, VASP relaxed twelve defect structures with PBEsol, and then, with r²SCAN, the best at each charge that the defect held. A relaxation stops, often at its first step in the second functional, once it is predicted to gain under 4 meV more in the first or 8 meV in the second, and that gain is counted. One that runs out of steps may have up to 50 meV left. The size correction (after Kumagai and Oba) uses a static permittivity of 49 to 64 by axis.", "Only its likeliest places were calculated, so a lower one may have been missed. Only the nearest neighbours are listed, so longer bonds may be left out.", "The remaining notes are on the crystal's structure and ground state.", "The gap in r²SCAN is typically 20 to 30% too narrow, by our tests."], "caution": "Some of these results are doubtful; see the notes after them.", "values": {"host_band_gap_eV": 3.4, "stable_charges": [1, -1], "transition_levels": [{"charges": "+1/-1", "above_valence_band_eV": 2.75, "below_conduction_band_eV": 0.65}]}, "structure": {"cell": {"a": 7.719, "b": 10.903, "c": 3.853}, "sites": [["Ba", "2a", 0, 0, 0], ["Ba", "4f", 0.25, 0.25, 0.5], ["Sr", "2b", 0.5, 0, 0], ["O", "4h", 0.2595, 0, 0.5], ["O", "4i", 0, 0.2559, 0]], "relaxed_in": "r²SCAN", "starting_structure": "a calculated one from the Alexandria database"}, "ground_state": {"method": "r²SCAN", "program": "our DFT code", "energy_above_hull_meV_per_atom": 24, "magnetic_order": "none"}, "notes_on_the_results": {"notes": ["VASP then ran HSE06 on three of the defect's structures and on the perfect cell, with the atoms held. Those are the states that were stable in r²SCAN or might become so, and the hybrid hasn't tested any other charge. The valence-band top is the perfect cell's highest level, moved by r²SCAN's step from its k-point to the true top, and the gap of 3.4 eV is HSE06's by our DFT code.", "As the Fermi level rises through the gap, the defect's charge goes from +1 to −1. (+1/−1) lies 2.75 eV above the valence-band top and 0.65 eV below the conduction-band bottom. It takes more than one electron at once (negative U), and there the charge 0 lies 0.64 eV higher by a hydrogen-like estimate.", "Counting from the valence-band top, the study from r²SCAN's energies, in the same gap, has (+1/−1) at 2.68 eV.", "At a charge of +1, it has 1 O at 0.97 Å. At a charge of −1, it has 4 Ba at 2.30 to 2.36 Å and 4 O at 2.64 to 2.68 Å.", "HSE06 often makes so wide a gap too narrow, by a few tenths of an eV or, in the widest, by over 2 eV, so levels may lie further from one edge or both than is given, and one just inside the true gap may be missed."]}, "run_times": {"this_property": ["Our DFT code, r²SCAN single point (8 atoms, 54 k-points): 5 s on 4 vCPUs (AMD EPYC).", "Our DFT code, HSE06 single point with band energies (8 atoms, 54 k-points, bands at 1 k-point): 27 s on 16 vCPUs (AMD EPYC).", "Our DFT code, r²SCAN single point with band energies (8 atoms, 128 k-points, bands at 4 k-points): 7 s on 4 vCPUs (AMD EPYC).", "Our DFT code, r²SCAN DFPT Γ-point phonons, permittivity and Born charges with their ground state (8 atoms, 96 k-points, further k-points of its own for the field's response): 20 s on 16 vCPUs (AMD EPYC).", "pydefect, finite-size charge corrections, 14 runs: 2 to 3 s each on 4 vCPUs (AMD EPYC), summing to 31 s.", "Its runs, timed or not, include those on the perfect crystal, and the semilocal search for the defect's structures."]}}